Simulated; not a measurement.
{"formula": "La3CoC4", "space_group": "C2/m", "property": "electric field gradients and quadrupole couplings", "method": {"name": "r²SCAN", "program": "dft", "known_error": "In our tests on 74 crystals, 83 quadrupole couplings of various elements lay typically 10% from the measured ones, and within 25% four times in five, though small ones can be far off."}, "notes": ["The gradients are for atoms at rest. Vzz is the tensor's principal value of largest size. A coupling is the size of eQVzz/h, for the isotope's tabulated quadrupole moment Q (Stone, IAEA, INDC(NDS)-0833, 2021). A site's number counts its element's sites in the structure's order."], "structure": {"cell": {"a": 16.515, "b": 3.831, "c": 4.35, "beta": 98.33}, "sites": [["La", "2a", 0, 0, 0], ["La", "4i", 0.1752, 0, 0.7175], ["Co", "2d", 0, 0.5, 0.5], ["C", "4i", 0.3346, 0, 0.7725], ["C", "4i", 0.4049, 0, 0.6549]], "relaxed_in": "r²SCAN", "starting_structure": "a guess, made by putting other elements into a known structure and scaling its cell"}, "values": {"sites": {"La1": {"Vzz_1e21_V_per_m2": 37.6, "asymmetry": 0.09, "isotope": "139La", "quadrupole_coupling_size_MHz": 187, "highest_NQR_line_MHz": 40.1}, "La2": {"Vzz_1e21_V_per_m2": 9.6, "asymmetry": 0.48, "isotope": "139La", "quadrupole_coupling_size_MHz": 47.8, "highest_NQR_line_MHz": 10.0}, "Co": {"Vzz_1e21_V_per_m2": -6.87, "asymmetry": 0.32, "Vzz_axis": "towards a neighbouring C", "isotope": "59Co", "quadrupole_coupling_size_MHz": 69.8, "highest_NQR_line_MHz": 14.8}, "C1": {"Vzz_1e21_V_per_m2": -3.83, "asymmetry": 0.11}, "C2": {"Vzz_1e21_V_per_m2": -4.28, "asymmetry": 0.01}}}, "ground_state": {"method": "r²SCAN", "program": "dft", "energy_above_hull_meV_per_atom": 0, "magnetic_order": "none"}, "notes_on_the_results": {"notes": ["By Löwdin's projections, Co's d orbitals hold 7.87 electrons, and dxy + dx²−y² − (dxz + dyz)/2 − dz² is +0.54, with z along the axis of Vzz. These counts move charge from anions to cations, so they compare only between sites with like neighbours, and to about 0.03 electron. A positive imbalance makes Vzz more positive, but uneven p orbitals, which aren't counted, often outweigh it.", "At La1, La2, C1 and C2, a coarser mesh of k-points may change the gradient by up to a quarter, or by 0.04 × 10²¹ V/m² where it is small."]}, "run_times": {"this_property": ["r²SCAN single point with electric field gradients, 2 runs (8 atoms): 32 s (1,620 k-points) and 56 s (3,072 k-points) on 16 vCPUs (Intel Xeon).", "r²SCAN single point (8 atoms, 675 k-points): 14 s on 16 vCPUs (Intel Xeon).", "Together these used 27 vCPU-minutes."]}}